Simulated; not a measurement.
{"formula": "Sr2GeSbTe5", "space_group": "Cmc2_1", "property": "relaxed structure and formation energy", "method": {"name": "r²SCAN+rVV10", "program": "dft"}, "notes": ["A learned potential took the relaxation's first steps, and DFT finished it. No distortion of lower symmetry was looked for, except any that an order of spins or orbitals brings, so the crystal may be unstable against one.", "The values with spin–orbit coupling rest on a further run, with no atom moved. All the others leave it out.", "The hull is built from a list of measured and predicted phases of these elements, in the same method. Most of those were relaxed by a learned potential and then loosely by DFT, which in a few left the potential's cell as it was.", "The states at the Fermi level are averaged over about 0.1 eV.", "A label such as Sr1 counts that element's sites, in the structure's order.", "Our list of phases has no other structure of this formula, so none was compared."], "structure": {"cell": {"a": 4.623, "b": 19.739, "c": 13.11}, "sites": [["Sr", "4a", 0, 0.1125, 0], ["Sr", "4a", 0, 0.1214, 0.3698], ["Ge", "4a", 0, 0.4368, 0.2383], ["Sb", "4a", 0, 0.2121, 0.6571], ["Te", "4a", 0, 0.0448, 0.6363], ["Te", "4a", 0, 0.2828, 0.0044], ["Te", "4a", 0, 0.3118, 0.3206], ["Te", "4a", 0, 0.3573, 0.6825], ["Te", "4a", 0, 0.4992, 0.9141]], "relaxed_in": "r²SCAN+rVV10", "before_relaxation": {"source": "a calculated one from the Alexandria database", "space_group": "Cmc2_1", "cell": {"a": 4.636, "b": 20.086, "c": 13.263}, "sites": [["Sr", "4a", 0, 0.1119, 0], ["Sr", "4a", 0, 0.1218, 0.3702], ["Ge", "4a", 0, 0.4362, 0.2342], ["Sb", "4a", 0, 0.213, 0.6546], ["Te", "4a", 0, 0.0476, 0.6266], ["Te", "4a", 0, 0.28, 0.0012], ["Te", "4a", 0, 0.312, 0.3172], ["Te", "4a", 0, 0.3575, 0.6825], ["Te", "4a", 0, 0.4996, 0.9112]]}}, "values": {"formation_energy_eV_per_atom": -0.914, "energy_above_hull_meV_per_atom": 52, "cohesive_energy_eV_per_atom": 3.5, "band_gap_eV": 0.0, "states_at_fermi_level_per_eV_per_atom": 0.18, "unenhanced_sommerfeld_coefficient_mJ_per_K2_per_mol_of_atoms": 0.44, "density_g_per_cm3": 5.59, "volume_Å3_per_atom": 33.23, "magnetic_order": "none", "formation_energy_with_spin_orbit_eV_per_atom": -0.907, "band_gap_with_spin_orbit_eV": 0.0, "states_at_fermi_level_with_spin_orbit_per_eV_per_atom": 0.17, "dimensions_of_bonding": 3, "is_polar": true, "nearest_neighbours_Å": {"Ge–Te": 2.63, "Sb–Te": 2.89, "Sr–Te": 3.36}, "neighbours": {"Sr1": "8 Te at 3.36 to 3.62 Å", "Sr2": "8 Te at 3.37 to 3.81 Å [1 more Te at 4.49 Å]", "Ge": "4 Te (1 at 2.63 and 3 at 2.69 Å) [GeTe₄ tetrahedron, angles 95 to 118°]", "Sb": "6 Te at 2.89 to 3.31 Å [SbTe₆ octahedron, uneven bonds, angles 84 to 98°]", "Te1": "2 Ge at 2.69 Å (118° apart), 1 Sb at 3.31 Å and 2 Sr at 3.58 and 3.81 Å", "Te2": "2 Sb at 3.06 Å and 3 Sr (1 at 3.36 and 2 at 3.47 Å)", "Te3": "1 Ge at 2.69 Å, 2 Sb at 3.19 Å and 3 Sr (2 at 3.62 and 1 at 3.81 Å)", "Te4": "1 Sb at 2.89 Å and 4 Sr (2 at 3.38 and 2 at 3.40 Å)", "Te5": "1 Ge at 2.63 Å and 4 Sr (2 at 3.37 and 2 at 3.41 Å)"}, "shortest_distances_of_other_pairs_Å": {"Ge–Sb": 3.89}, "lowest_mixture_of_other_formulas": [{"formula": "GeSbTe3", "space_group": "R-3", "share_of_atoms": 0.556, "formation_energy_eV_per_atom": -0.108, "structure_is_by_analogy": true}, {"formula": "SrTe", "space_group": "Fm-3m", "share_of_atoms": 0.444, "formation_energy_eV_per_atom": -2.04, "structure_is_from": "the Materials Project"}], "energy_above_that_mixture_meV_per_atom": 52}, "notes_on_the_results": {"notes": ["Through its 8 Te, Sr1 shares faces with 3 Sr, edges with 3 Sr, 2 Ge and 3 Sb, and corners with 4 Sr, 2 Ge and 3 Sb. Through its 8 Te, Sr2 shares faces with 3 Sr and 1 Sb, edges with 3 Sr and 2 Sb, and corners with 4 Sr, 5 Ge and 2 Sb. Through its 4 Te, Ge shares edges with 2 Sr and 2 Sb, and corners with 7 Sr and 2 Ge (Ge–Te–Ge 118°). Through its 6 Te, Sb shares a face with 1 Sr, edges with 5 Sr, 2 Ge and 2 Sb, and corners with 5 Sr.", "The formation energy is relative to fcc Sr (ferromagnetic in r²SCAN+rVV10, unlike the real metal; the moments lower that metal by about 8 meV per Sr atom), diamond Ge, rhombohedral Sb and trigonal Te.", "No moments survive from a start with parallel spins.", "Its electrons could fill whole bands, but these overlap the next by at least 1.31 eV."], "on_the_method": {"known_error": "On compounds with a large volume per atom in our tests, it missed measured formation enthalpies by 0.06 eV per atom and volumes by 1.7% on average. Its competing phases and elements may have used any of our builds. Put on one zero, their energies agreed within 0.13 meV per atom in nine of ten, but about one magnetic run in fifty ended in another state."}}, "run_times": {"relaxation_and_ground_state": ["The learned potential PET-MAD, first guess at the structure, which DFT may not use (18 atoms): 17 s on 4 vCPUs (Intel Xeon).", "r²SCAN+rVV10 single point (18 atoms, 20 k-points, spin-polarised): 36 s on 4 vCPUs (AMD EPYC).", "r²SCAN+rVV10 single point, 3 runs (18 atoms): from 15 s (81 k-points, light settings) to 27 s (81 k-points, spin-polarised, light settings) on 16 vCPUs (Intel Xeon), summing to 64 s.", "r²SCAN+rVV10 relaxation (18 atoms, 81 k-points, 7 steps): 48 s on 16 vCPUs (Intel Xeon).", "r²SCAN+rVV10 single point with band energies (18 atoms, 80 k-points, bands at 99 k-points): 81 s on 16 vCPUs (Intel Xeon).", "r²SCAN+rVV10 single point with density of states (18 atoms, 60 k-points, 480-point k-mesh for the density of states): 27 s on 16 vCPUs (AMD EPYC).", "r²SCAN+rVV10+SOC single point with density of states (18 atoms, 60 k-points, 480-point k-mesh for the density of states): 3.8 min on 16 vCPUs (Intel Xeon).", "Together these used 2.0 vCPU-hours."]}}